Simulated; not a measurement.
{"property": "migration barrier, by several methods", "host": "ZnO", "host_structure": "wurtzite", "defect": "interstitial Fe", "charge": 2, "unpaired_electrons": 4, "definition": "The highest point of the lowest path that was found on which the guest can travel without end in at least one direction, counted from the defect's lowest form (a form is a relaxed local minimum), at a fixed charge and spin. As for diffusion in equilibrium, the path needn't pass through that form, though a guest that starts there has to get out of it first. The guest may take a host atom's site while that atom stays beside it (within 3.3 Å for the lowest form, unless the path has a lower one, and about 4.7 Å on the way, or 0.3 Å more in the larger cell). It leaves out the energy to form the defect, and any trapping at others. That path is r²SCAN's, for travel within the (0 0 1) plane. A rough first look in r²SCAN tried the charges +3, +2, +1 and 0, and set aside 0, for which it had no lowest form that held its carriers. This one was taken as the lowest of the rest over part of the gap. It needn't be the stable one at a given Fermi level.", "in_every_method": "The structures are r²SCAN's, in fixed supercells on the host's r²SCAN lattice, and the other methods' values are at those. A method shares the doubts of those that it builds on. There is no zero-point, thermal or spin–orbit term, and the two functionals have no added dispersion term. The number of unpaired electrons is held. A charged cell has a uniform background, and no correction, which would nearly cancel in a barrier.", "check_against_measurements": "The only measured barriers of interstitials in oxides were of H, Li and He in TiO₂, SnO₂ and In₂O₃. The methods agreed far better with each other than with those. The search can miss a lower form or path, which no later method would mend, and a measured barrier can include trapping or be along a harder direction.", "methods": [{"method": "r²SCAN", "program": "dft", "how": "Plane-wave PAW DFT, on the host's r²SCAN lattice, with the supercell fixed and all atoms free. Forms were relaxed from many starts and joined by climbing-image elastic bands, in r²SCAN at 420 eV, in 96 sites with one mean-value k-point. The search then went on from its low forms and hops in 300 sites with one mean-value k-point. In all it took 106 relaxations and 101 bands in r²SCAN. r²SCAN's barrier is from single points on the deciding structures, at 520 eV with 2×2×2 k-points. Those runs were made earlier, and aren't among the times below.", "known_error": "It missed 5 measured barriers in oxides by 0.42 eV on average (at worst 1.16 too low).", "barrier_eV": 0.29}, {"method": "HSE06", "program": "dft", "how": "r²SCAN's value, plus the change from r²SCAN to HSE06 in self-consistent single points, in 96 sites at 520 eV with one mean-value k-point.", "known_error": "It missed 5 measured barriers in oxides by 0.44 eV on average (at worst 1.17 too low).", "barrier_eV": 0.49}, {"method": "RPA+ on r²SCAN's orbitals", "program": "dft", "how": "r²SCAN's value, plus the change from r²SCAN to exact exchange with random-phase correlation and a local short-range correction, evaluated once on r²SCAN's orbitals. That is for the whole cell of 96 sites at 500 eV, without the cores' correlation, at the one k-point (½, ½, 0).", "known_error": "It missed 5 measured barriers in oxides by 0.47 eV on average (at worst 1.16 too low). Another k-point moved its change by up to 0.24 eV in a test with a small gap, and by 0.03 or less in four others.", "barrier_eV": 0.55, "each_run_with_its_scf": ["43.2 minutes on 32 vCPUs, with 38 GiB", "41.8 minutes on 32 vCPUs, with 38 GiB"]}, {"method": "RPA+ on HSE06's orbitals", "program": "dft", "how": "HSE06's value, plus the change from HSE06 to exact exchange with random-phase correlation and a local short-range correction, evaluated once on HSE06's orbitals. That is for the whole cell of 96 sites at 500 eV, without the cores' correlation, at the one k-point (½, ½, 0).", "known_error": "It missed 5 measured barriers in oxides by 0.47 eV on average (at worst 1.16 too low). Other k-points moved its change by up to 0.05 eV in five hops in Si and Ge.", "barrier_eV": 0.56, "each_run_with_its_scf": ["69.1 minutes on 60 vCPUs, with 52 GiB", "69.2 minutes on 60 vCPUs, with 52 GiB"]}, {"method": "CCSD(T) embedded in RPA+", "program": "dft", "how": "The value in RPA+ on HSE06's orbitals, plus the change when coupled cluster with singles, doubles and perturbative triples replaces it for 56 electrons on and around 1 Fe, 1 Zn and 4 O, in the same cell and at the same k-point. It keeps about 8 to 11 virtual natural orbitals for each occupied one, with an MP2 correction for more. The rest of the crystal stays in RPA+.", "known_error": "It missed 5 measured barriers in oxides by 0.46 eV on average (at worst 1.13 too low). A larger region or more virtual orbitals moved it by up to 0.03 eV in five simple closed-shell hops.", "doubts": ["Some of these results are doubtful; see the notes after them."], "barrier_eV": 0.55, "each_run_with_its_scf_and_rpa": ["141.0 minutes on 60 vCPUs, with 79 GiB", "142.6 minutes on 60 vCPUs, with 82 GiB"], "notes_on_the_results": {"doubts": ["The program warned of embedding_open_shell_cut, as given below."]}}], "warnings_in_those_runs": {"correlation_precision": "With these settings, the correlated method runs partly below double precision.", "embedding_open_shell_cut": "Energy differences, such as spin gaps, can be wrong by several tenths of an eV."}, "structures": {"about": "r²SCAN's places in the smaller cell, in Å, of the atoms near the change, at the minimum and then at the saddle, where like atoms are paired by nearness. The saddle needn't lie beside the minimum, so the arrows needn't show a single hop, and an atom's periodic image may be nearer to the guest than the place that is shown. A star marks CCSD(T)'s region.", "unit_cell_ang": [[3.235, 0.0, 0.0], [-1.618, 2.802, 0.0], [0.0, 0.0, 5.211]], "supercell_ang": [[0.0, 0.0, 10.422], [0.0, 11.207, 0.0], [-9.705, -5.603, 0.0]], "atoms": ["Fe* 0.00 0.00 0.00 → 0.63 0.68 0.61", "Zn* 1.34 1.28 1.92 → 1.47 2.11 2.38", "O* 1.15 -0.66 1.32 → 1.23 -1.01 0.87", "O* -0.34 1.98 0.98 → -0.37 2.17 1.07", "O* 1.24 1.17 3.84 → 1.23 1.24 4.00", "O* 2.86 2.10 1.06 → 2.83 2.18 1.06", "O 1.13 1.13 -1.51 → 1.18 1.10 -1.36", "O -0.42 -1.54 -1.51 → -0.46 -1.70 -1.63", "O -1.89 -0.70 0.98 → -1.90 -0.66 1.06", "Zn 1.42 -0.82 -1.81 → 1.26 -1.00 -1.23", "O 2.85 3.95 3.64 → 2.81 3.86 3.61", "Zn -0.46 2.31 -1.04 → -0.52 2.21 -1.16", "Zn -2.23 -0.75 -1.03 → -2.00 -0.72 -0.93", "Zn 2.88 3.98 1.67 → 2.97 4.13 1.62", "Zn 2.91 2.13 4.34 → 3.00 2.10 4.55", "Zn -0.44 -1.80 1.91 → -0.42 -1.78 1.72", "O -1.98 1.14 -1.51 → -2.05 1.15 -1.55", "Zn -0.37 3.93 1.65 → -0.43 4.10 1.68", "O -0.38 3.94 3.62 → -0.36 3.92 3.65", "Zn -0.43 2.11 4.33 → -0.50 2.12 4.48", "Zn -2.04 1.18 1.71 → -2.06 1.20 1.74", "O 1.23 4.87 1.04 → 1.25 4.89 1.07", "Zn 2.80 2.08 -0.91 → 2.87 2.12 -0.95", "Zn 4.49 1.16 1.67 → 4.45 1.19 1.69", "Zn 1.25 -0.72 4.37 → 1.23 -0.71 4.33", "Zn 2.84 -1.64 1.70 → 2.89 -1.68 1.69"]}, "run_times": ["r²SCAN single point, in the DFT code, 2 runs (97 atoms): 23 to 24 s each on 16 vCPUs (AMD EPYC).", "HSE06 single point, in the DFT code, 2 runs (97 atoms): 255 to 312 s each on 16 vCPUs (AMD EPYC).", "RPA+ single point on r²SCAN's orbitals, in the DFT code, 2 runs (97 atoms): 2,507 to 2,593 s each on 32 vCPUs (AMD EPYC).", "RPA+ single point on HSE06's orbitals, in the DFT code, 2 runs (97 atoms): 4,149 to 4,156 s each on 60 vCPUs (Intel Xeon).", "CCSD(T) within RPA+ single point on HSE06's orbitals, in the DFT code, 2 runs (97 atoms): 8,460 to 8,559 s each on 60 vCPUs (Intel Xeon)."]}